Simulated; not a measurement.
{"formula": "Y5Mg4Au", "space_group": "P4/mmm", "property": "Bader charges", "method": {"name": "r²SCAN, with Bader's analysis of the density", "program": "our DFT code", "known_error": "In our tests on over 100 crystals, our DFT code's and VASP's mean charges of an element differed by 0.01 e in the median, and by about 0.3 e at most, in perchlorates, where our DFT code's match a calculation with all the electrons."}, "notes": ["Sites are numbered by element in the order of the structure's list, and are given only where an element's atoms differ by 0.05 e or more.", "A Bader charge is not an oxidation state: in a salt it's usually smaller, and in an alloy it also counts how the atoms share the space.", "Our own script averages the atoms' charges, and gives any maximum of the density on a bond between two like atoms of a non-metal or metalloid to those atoms.", "Electrons between the atoms, as in an electride, count as an atom's unless the density has a maximum there.", "The values leave out spin–orbit coupling."], "caution": "The crystal's structure or ground state is in some doubt; see the notes after the results.", "values": {"mean_charges_e": {"Y": 1.16, "Mg": -0.89, "Au": -2.23}, "charges_of_unlike_sites_e": {"Y1": 1.0, "Y2": 0.99, "Y3": 1.41, "Mg1": -0.95, "Mg2": -0.83}, "mean_basin_volumes_Å3": {"Y": 21.9, "Mg": 30.1, "Au": 36.1}}, "structure": {"cell": {"a": 3.73, "c": 19.122}, "sites": [["Y", "1a", 0, 0, 0], ["Y", "2g", 0, 0, 0.2071], ["Y", "2g", 0, 0, 0.412], ["Mg", "2h", 0.5, 0.5, 0.1038], ["Mg", "2h", 0.5, 0.5, 0.3069], ["Au", "1d", 0.5, 0.5, 0.5]], "relaxed_in": "r²SCAN", "starting_structure": "a calculated one from the Alexandria database"}, "ground_state": {"method": "r²SCAN", "program": "our DFT code", "energy_above_hull_meV_per_atom": 22, "magnetic_order": "ferromagnetic", "kind_of_order_is_decided_in_this_method": false}, "notes_on_the_results": {"notes": ["The remaining notes are on the crystal's structure and ground state.", "The magnetic order is undecided, since the lowest states are too close to rank with confidence. DFT often gives a metal weak moments that the real one lacks, so this one's may not be real."]}, "run_times": {"this_property": ["Our DFT code, r²SCAN single point with Bader charges (10 atoms, 507 k-points, spin-polarised): 35 s on 16 vCPUs (AMD EPYC)."]}}